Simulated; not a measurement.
{"formula": "GaAl(PO4)2", "space_group": "C2", "property": "dielectric response", "method": {"name": "r²SCAN perturbation theory, at 0 K", "program": "dft", "known_error": "In our tests against measurements, in r²SCAN, electronic permittivities of main-group and closed-shell compounds were typically 4% too high (65 crystals), and static ones under 20 were 4% off (85, mostly measured at room temperature)."}, "notes": ["The indices and the reflectance, at normal incidence, hold well below the gap and above the vibrations, and the polarisability is by Clausius and Mossotti's relation. A single permittivity is a mean over directions, and the single index and the reflectance follow from the mean electronic permittivity. The principal indices are listed lowest first, and the birefringence is their spread.", "Tensors have x along a and y in the plane of a and b, and a Born tensor is that of the atom at its site's listed position, with a row for each direction of the field. An element's sites are numbered in the structure's order.", "The listed frequencies are harmonic, at Γ and transverse, with each degenerate set given once. Stability away from Γ wasn't calculated.", "The static permittivity is for a cell that keeps its shape, so it leaves out any part from a piezoelectric strain.", "The remaining notes are on the crystal's structure and ground state.", "The gap in r²SCAN is typically 20 to 30% too narrow, by our tests."], "structure": {"cell": {"a": 7.044, "b": 7.028, "c": 6.911, "beta": 90.53}, "sites": [["Ga", "2a", 0, 0, 0], ["Al", "2b", 0, 0.6208, 0.5], ["P", "4c", 0.1871, 0.3086, 0.7498], ["O", "4c", 0.0551, 0.1387, 0.7855], ["O", "4c", 0.0682, 0.4833, 0.6981], ["O", "4c", 0.1836, 0.7655, 0.421], ["O", "4c", 0.1991, 0.8452, 0.0634]], "relaxed_in": "r²SCAN", "starting_structure": "a calculated one from the Materials Project"}, "values": {"static_permittivity": 4.25, "electronic_permittivity": 2.3, "ionic_permittivity": 1.95, "refractive_index": 1.52, "principal_refractive_indices": [1.512, 1.519, 1.52], "birefringence": 0.008, "reflectance_below_the_gap": 0.042, "electronic_polarisability_Å3_per_formula_unit": 12.4, "static_permittivity_tensor": [[4.36, 0, 0.09], [0, 4.37, 0], [0.09, 0, 4.03]], "electronic_permittivity_tensor": [[2.31, 0, 0], [0, 2.31, 0], [0, 0, 2.29]], "born_charges_e": [{"site": "Ga", "mean": 2.89, "tensor": [[2.93, 0, -0.24], [0, 2.98, 0], [0.41, 0, 2.76]]}, {"site": "Al", "mean": 2.91, "tensor": [[2.88, 0, 0.18], [0, 2.91, 0], [-0.46, 0, 2.92]]}, {"site": "P", "mean": 3.54, "tensor": [[3.59, 0.04, 0.21], [0.13, 3.51, 0.44], [-0.16, -0.66, 3.51]]}, {"site": "O1", "mean": -1.61, "tensor": [[-1.5, -0.77, 0.35], [-0.74, -1.92, 0.44], [0.38, 0.66, -1.4]]}, {"site": "O2", "mean": -1.61, "tensor": [[-1.43, 0.65, -0.44], [0.59, -1.92, 0.5], [-0.34, 0.66, -1.47]]}, {"site": "O3", "mean": -1.64, "tensor": [[-1.82, -0.46, 0.64], [-0.51, -1.33, 0.45], [0.8, 0.33, -1.76]]}, {"site": "O4", "mean": -1.59, "tensor": [[-1.74, 0.47, -0.73], [0.58, -1.29, 0.53], [-0.65, 0.27, -1.72]]}], "infrared_active_frequencies_cm-1": [60, 105, 132, 150, 165, 173, 204, 261, 285, 338, 344, 363, 375, 388, 415, 420, 491, 493, 523, 607, 643, 660, 689, 717, 732, 1053, 1056, 1064, 1082, 1107, 1107, 1121, 1207], "permittivity_that_each_adds": [0.0, 0.03, 0.09, 0.05, 0.01, 0.01, 0.15, 0.04, 0.21, 0.09, 0.0, 0.0, 0.03, 0.08, 0.09, 0.21, 0.0, 0.12, 0.11, 0.03, 0.04, 0.0, 0.0, 0.04, 0.01, 0.07, 0.09, 0.09, 0.0, 0.09, 0.09, 0.08, 0.01], "other_optical_frequencies_cm-1": [], "highest_polar_longitudinal_frequency_cm-1": 1237}, "ground_state": {"method": "r²SCAN", "program": "dft", "energy_above_hull_meV_per_atom": 8, "magnetic_order": "none"}, "notes_on_the_results": {"notes": ["Of the 1.95 that the ions add to the mean permittivity, 0.21 comes from the vibration at 285 cm⁻¹ (kinetic energy 46% O and 42% Ga) and 0.21 from that at 420 cm⁻¹ (60% O and 34% Al). The lowest vibration that adds 0.1 or more is at 204 cm⁻¹ (76% O and 11% Ga), and adds 0.15. The polar vibrations' mean frequency, weighted by what each adds and taken over inverse squares, is 313 cm⁻¹. That leaves out those under 132 cm⁻¹, which together add only 0.03.", "The lowest optical vibration's kinetic energy is 94% O, and the highest one's 68% O and 32% P."]}, "run_times": {"this_property": ["r²SCAN DFPT Γ-point phonons, permittivity and Born charges with their ground state (12 atoms, 64 k-points, further k-points of its own for the field's response): 15 s on 16 vCPUs (AMD EPYC)."]}}